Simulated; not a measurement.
{"formula": "Cs2RbSr2Br7", "space_group": "I4/mmm", "property": "Bader charges", "method": {"name": "r²SCAN+rVV10, with Bader's analysis of the density", "program": "our DFT code", "known_error": "In our tests on over 100 crystals, our DFT code's and VASP's mean charges of an element differed by 0.01 e in the median, and by about 0.3 e at most, in perchlorates, where our DFT code's match a calculation with all the electrons."}, "notes": ["A Bader charge is not an oxidation state: in a salt it's usually smaller, and in an alloy it also counts how the atoms share the space.", "Our own script averages the atoms' charges, and gives any maximum of the density on a bond between two like atoms of a non-metal or metalloid to those atoms.", "The remaining notes are on the crystal's structure and ground state.", "The gap of a halide in r²SCAN+rVV10 is typically 25 to 35% too narrow, by our tests."], "values": {"mean_charges_e": {"Cs": 0.87, "Rb": 0.91, "Sr": 1.56, "Br": -0.82}, "mean_basin_volumes_Å3": {"Cs": 42.8, "Rb": 35.3, "Sr": 18.3, "Br": 46.6}}, "structure": {"cell": {"a": 5.875, "c": 29.508}, "sites": [["Cs", "4e", 0, 0, 0.1798], ["Rb", "2a", 0, 0, 0], ["Sr", "4e", 0, 0, 0.3991], ["Br", "2b", 0, 0, 0.5], ["Br", "4e", 0, 0, 0.2988], ["Br", "8g", 0, 0.5, 0.0941]], "relaxed_in": "r²SCAN+rVV10", "starting_structure": "a calculated one from the Alexandria database"}, "ground_state": {"method": "r²SCAN+rVV10", "program": "our DFT code", "energy_above_hull_meV_per_atom": 64, "magnetic_order": "none"}, "notes_on_the_results": {"notes": ["The basins leave out 5% of the cell, where the density is under 0.001 electrons per bohr³."]}, "run_times": {"this_property": ["Our DFT code, r²SCAN+rVV10 single point with Bader charges (12 atoms, 100 k-points): 47 s on 4 vCPUs (Intel Xeon)."]}}